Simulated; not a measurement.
{"formula": "La2NbO5", "space_group": "I4/m", "property": "effective masses", "method": {"name": "r²SCAN without spin–orbit coupling or phonons, as the bare bands' conductivity masses, averaged over each edge's carriers at 300 K", "program": "The DFT code and BoltzTraP2 26.3.1", "known_error": "In our tests against HSE06 with spin–orbit coupling, r²SCAN's mean masses were 8% off for the electrons of 12 semiconductors and 13% off for the holes of nine, which were mostly too light."}, "notes": ["A carrier's mass is the harmonic mean over directions.", "The distance to the next band is the least at one k-point, among the states within 0.1 eV of the edge.", "Values are capped at 50 mₑ. A heavier mass is only rough, and the interpolation's noise can make it far too light.", "Coordinates of k are in the reciprocal axes of the conventional cell.", "The remaining notes are on the crystal's structure and ground state.", "The gap in r²SCAN is typically 20 to 30% too narrow, by our tests."], "values": {"electron_mass_mₑ": 0.33, "electron_masses_by_direction_mₑ": {"in the ab plane": "over 50", "along c": 0.11}, "electron_density_of_states_mass_mₑ": 3.9, "effective_density_of_conduction_states_at_300_K_per_cm3": 1.9e+20, "conduction_bottom_at": "near k = (0, 0, 0.49)", "distance_to_the_next_conduction_band_eV": 0.67, "hole_mass_mₑ": 0.51, "hole_masses_by_direction_mₑ": {"in the ab plane": "over 50", "along c": 0.17}, "hole_density_of_states_mass_mₑ": 5.9, "effective_density_of_valence_states_at_300_K_per_cm3": 3.6e+20, "valence_top_at": "zone-boundary point k = (0.5, 0.5, 0.5)", "distance_to_the_next_valence_band_eV": 0.71}, "structure": {"cell": {"a": 8.995, "c": 6.176}, "sites": [["La", "8h", 0.1122, 0.3255, 0], ["Nb", "4e", 0, 0, 0.2749], ["O", "4d", 0, 0.5, 0.25], ["O", "16i", 0.0935, 0.8096, 0.227]], "relaxed_in": "r²SCAN", "starting_structure": "a calculated one from the Open Quantum Materials Database"}, "ground_state": {"method": "r²SCAN", "program": "dft", "energy_above_hull_meV_per_atom": 96, "magnetic_order": "none"}, "notes_on_the_results": {"notes": ["Electrons, whose edge lies at a point near k = (0, 0, 0.49): 54 mₑ in the ab plane and 0.11 along c, with a harmonic mean of 0.33. Their density-of-states mass, with all bands and valleys, is 3.92 mₑ. At the edge's own wavevector, the next band lies 0.81 eV higher. Among the states within 0.1 eV of the edge, that vertical distance falls to about 0.67 eV.", "The valence band comes within 0.02 eV of its top at a point near k = (0, 0, 0.49) too.", "Holes, whose edge lies at the zone-boundary point k = (0.5, 0.5, 0.5): 230 mₑ in the ab plane and 0.17 along c, with a harmonic mean of 0.51. Their band comes within 0.02 eV of that edge at a point near k = (0, 0, 0.49), where the gap counts as direct. Their density-of-states mass, with all bands and valleys, is 5.95 mₑ. At the edge's own wavevector, the next band lies 0.85 eV lower. Among the states within 0.1 eV of the edge, that vertical distance falls to about 0.71 eV."]}, "run_times": {"this_property": ["r²SCAN single point with band energies (16 atoms, 45 k-points, bands at 42 k-points): 16 s on 4 vCPUs (AMD EPYC).", "r²SCAN single point with band energies, 5 runs (16 atoms, 45 k-points): from 14 s to 19 s (both of those: bands at 320 k-points) on 16 vCPUs, summing to 80 s.", "BoltzTraP2, band interpolation and Boltzmann transport (16 atoms, 3 bands, 711 irreducible k-points): 19 s on 4 vCPUs (Intel Xeon).", "Together these used 24 vCPU-minutes."]}}